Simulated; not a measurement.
{"material": "amorphous SiO₂/largely crystalline HfO₂ with an oxide layer of Ce", "family": "dipole layers between amorphous silica and largely crystalline hafnia", "design": {"dopant": "Ce", "codopant": null, "share": 50}, "added_cations_1e14_per_cm2": {"Ce": 7.26}, "method": "Learned potentials made this structure. NEP89 quenched the two films, and PET-MAD relaxed them, and then, with every mass set to 25 u, melted the middle of the stack at 5000 K, held it at 3200 K for 4.5 ps, cooled it to 1400 K in 9 ps and then to 100 K, and relaxed it. r²SCAN at 500 eV (PAW, Γ point, dipole correction) then relaxed it for up to 12 steps, towards 0.12 eV/Å. Atoms tagged 0 stayed where the potentials put them, and those tagged 2 moved as one body. The undoped stacks' and crystalline oxides' values were calculated beforehand in the DFT code, with the same PAW files. A threshold shift is the vacuum step of a blank, which is the same stack with a layer of HfO₂, less this stack's.", "check_against_measurements": "This method missed its check: for six elements, differences between mean shifts were 0.32 V off, where 0.25 was allowed and predicting no change gives 0.44. That supports a large change's direction, and not its size. The other quantities are unchecked. No measured shift was compared for Ce.", "limits": "There is no silicon channel, gate metal or fixed charge, and the layer was put at the interface by hand. The potentials have no explicit long-range electrostatics. PET-MAD's energies favour large dipoles more than r²SCAN's do, so it probably exaggerates differences between layers. The slab's free faces can set its gap. The melt's height is fixed by an assumed volume for each oxide, which the added thickness mostly repeats.", "note": "This is one small glass. Its step scatters from glass to glass by 0.6 to 1.2 V, depending on the layer, so only the mean of many is a prediction. A state's shares are as the DFT code divides it among the atoms, and another division would give other shares.", "zero_of_the_shifts": "The blank only adds HfO₂ to HfO₂, which should shift nothing, yet its vacuum step lies 0.26 ± 0.05 V from that of the stack with no layer, for an unknown cause. So the zero of these shifts is unsure by about that much, and those from the blank were mostly more negative than the measured ones.", "threshold_shift_of_all_cells_V": {"mean": -0.481, "standard_error": 0.057, "cells": 124, "mean_from_the_stack_with_no_layer": -0.22}, "r2SCAN": {"vacuum_step_hafnia_less_silica_eV": -0.909, "slab_gap_eV": 0.979, "highest_filled_state_shares": {"O": 0.95, "Si": 0.0, "Hf": 0.05, "Ce": 0.0}, "lowest_empty_state_shares": {"O": 0.03, "Si": 0.0, "Hf": 0.0, "Ce": 0.97}, "threshold_shift_V": -0.948, "largest_force_left_eV_per_angstrom": 0.075, "dopants": {"Ce": {"effective_coordination_number": 5.43, "oxygen_bond_angstrom": 2.262, "share_of_its_oxygens_on_Si": 0.24, "share_of_its_oxygens_on_Hf": 0.74}}, "Si_O_Si_bridges": 42, "oxygens_on_one_Si": 12, "O_O_bonds": 0}, "structure_from_the_learned_potentials": {"cell_angstrom": [10.5, 10.5, 30.0], "elements": "O O Si O Si O O O O O Si Si O O O O O O O Si O O Si O O O O O Si O O O O Si O Si O Si O O Si O O O Si O O O Si O Si Si Si Si Si O O O O O O O O O Si Si Si Si O Si O Si Hf O O O Hf Hf O O O O O O Hf Hf O O O O O O O O O O O O O O O Hf Hf O O Hf Hf O O Hf Hf O O O Hf O O Hf Hf Hf O Hf O O O O O Hf O O Hf Hf O Hf O O O O Hf Hf O O Hf Hf O O O O Ce O Ce O Ce O Ce O Ce O O Ce O O O O Ce Ce O O", "tags": "000100110111100000111011001101010000010101100100101111111100111110000000112212212121222121111221222222112111122221221122112121122211211112121112111111111111111111111111", "positions_angstrom": [[3.497, 2.172, 6.506], [4.709, 10.22, 8.833], [0.591, 2.062, 8.868], [7.262, 2.428, 9.542], [2.102, 1.363, 6.516], [1.678, 7.81, 5.408], [0.53, 2.372, 10.46], [4.164, 5.874, 10.794], [9.574, 1.588, 8.524], [8.608, 0.304, 10.673], [7.28, 4.001, 9.895], [9.388, 7.01, 12.284], [6.319, 4.345, 11.119], [1.025, 2.388, 5.85], [9.637, 4.157, 6.599], [4.038, 8.484, 6.06], [7.383, 0.137, 8.475], [5.687, 0.768, 6.666], [9.894, 9.852, 14.618], [5.612, 4.146, 17.387], [9.69, 6.48, 10.781], [10.448, 8.305, 9.141], [4.42, 1.03, 9.73], [8.852, 4.07, 10.413], [1.365, 6.654, 7.788], [8.922, 6.267, 8.219], [8.01, 8.259, 9.929], [2.343, 7.736, 10.057], [2.509, 8.99, 6.166], [6.894, 9.336, 12.106], [2.26, 10.498, 5.641], [3.001, 1.252, 10.415], [4.19, 7.248, 8.437], [8.236, 1.189, 9.343], [9.948, 6.637, 5.873], [6.011, 10.142, 7.807], [7.526, 5.428, 6.179], [3.917, 7.294, 10.051], [5.747, 3.474, 6.581], [5.458, 5.715, 13.114], [4.978, 2.168, 7.12], [9.365, 8.644, 12.139], [7.982, 6.409, 12.758], [4.911, 2.234, 8.763], [9.001, 5.64, 6.728], [6.704, 7.123, 14.936], [5.216, 6.1, 6.541], [1.629, 1.094, 8.064], [10.007, 3.33, 11.345], [0.963, 3.523, 8.228], [6.898, 5.898, 13.871], [9.235, 7.279, 9.449], [5.344, 9.638, 11.744], [4.945, 4.848, 11.826], [8.238, 9.315, 11.177], [4.769, 8.426, 10.85], [7.443, 4.53, 14.534], [2.226, 2.507, 14.123], [6.573, 4.87, 8.634], [2.074, 9.091, 7.719], [4.536, 9.861, 13.121], [5.341, 0.653, 11.066], [4.104, 3.545, 12.283], [4.74, 4.597, 18.639], [0.666, 5.073, 13.531], [6.244, 4.941, 7.026], [4.938, 7.596, 7.068], [1.471, 7.997, 8.714], [6.199, 8.6, 7.341], [1.042, 6.544, 6.19], [1.518, 5.007, 5.906], [0.704, 3.779, 6.625], [9.685, 4.486, 20.219], [4.158, 5.681, 20.984], [6.171, 6.729, 22.777], [9.671, 4.206, 22.587], [6.743, 1.767, 19.618], [7.921, 5.614, 23.069], [7.916, 9.493, 24.523], [7.432, 8.133, 19.682], [6.171, 4.205, 22.585], [1.684, 4.639, 16.744], [2.67, 6.729, 22.778], [5.805, 0.115, 18.819], [4.42, 5.615, 23.069], [0.919, 0.366, 23.055], [7.924, 7.054, 24.589], [5.547, 8.083, 17.204], [9.67, 1.486, 22.769], [3.447, 8.363, 15.519], [5.034, 0.321, 15.888], [8.204, 9.122, 16.681], [8.3, 5.698, 20.932], [4.418, 9.494, 24.527], [4.42, 7.054, 24.592], [1.288, 0.15, 15.824], [6.168, 9.457, 22.573], [4.419, 4.24, 24.538], [9.671, 6.732, 22.767], [4.418, 1.798, 24.584], [9.671, 9.46, 22.571], [6.171, 8.204, 24.159], [5.886, 9.218, 20.309], [0.57, 8.213, 16.552], [2.67, 9.455, 22.573], [0.482, 6.253, 17.297], [9.838, 1.164, 19.904], [2.152, 5.341, 14.084], [2.25, 4.605, 19.444], [0.919, 5.614, 23.068], [9.671, 8.202, 24.154], [0.921, 4.24, 24.54], [0.92, 1.798, 24.586], [7.835, 0.41, 20.765], [2.67, 8.203, 24.16], [2.669, 1.481, 22.767], [2.888, 2.409, 16.786], [10.033, 10.21, 16.865], [9.67, 2.948, 24.167], [6.17, 2.947, 24.165], [4.794, 4.287, 15.987], [2.934, 3.963, 15.364], [7.919, 4.24, 24.541], [2.334, 6.862, 18.2], [2.668, 4.205, 22.584], [0.681, 5.814, 20.949], [1.599, 0.128, 13.08], [4.418, 0.365, 23.053], [0.915, 7.053, 24.589], [6.17, 1.482, 22.771], [1.479, 3.08, 18.304], [3.921, 3.793, 20.272], [7.92, 1.798, 24.587], [2.487, 6.539, 20.218], [0.46, 2.851, 20.214], [1.368, 8.259, 20.378], [9.739, 9.78, 18.934], [0.919, 9.493, 24.526], [4.26, 1.165, 17.527], [7.92, 0.368, 23.054], [9.725, 6.834, 18.757], [3.097, 10.051, 17.982], [3.61, 8.208, 17.506], [2.67, 2.947, 24.163], [0.787, 0.343, 21.006], [4.157, 8.238, 19.761], [0.275, 1.376, 18.106], [10.375, 4.075, 14.564], [1.349, 8.926, 14.577], [9.426, 2.361, 12.491], [7.666, 7.314, 17.413], [0.495, 4.429, 12.047], [0.028, 1.446, 14.142], [9.298, 1.651, 15.945], [5.642, 9.059, 15.068], [7.041, 4.928, 17.342], [9.576, 8.009, 20.496], [4.502, 0.119, 21.017], [8.466, 2.766, 19.602], [8.746, 3.936, 16.1], [5.937, 2.519, 17.703], [5.485, 2.692, 20.616], [0.064, 6.634, 13.356], [10.19, 4.367, 18.175], [3.239, 1.513, 12.553], [2.611, 10.1, 20.23], [3.115, 2.035, 19.294], [9.292, 6.056, 16.213]]}, "structure_after_r2SCAN": {"cell_angstrom": [10.5, 10.5, 30.0], "elements": "O O Si O Si O O O O O Si Si O O O O O O O Si O O Si O O O O O Si O O O O Si O Si O Si O O Si O O O Si O O O Si O Si Si Si Si Si O O O O O O O O O Si Si Si Si O Si O Si Hf O O O Hf Hf O O O O O O Hf Hf O O O O O O O O O O O O O O O Hf Hf O O Hf Hf O O Hf Hf O O O Hf O O Hf Hf Hf O Hf O O O O O Hf O O Hf Hf O Hf O O O O Hf Hf O O Hf Hf O O O O Ce O Ce O Ce O Ce O Ce O O Ce O O O O Ce Ce O O", "tags": "000100110111100000111011001101010000010101100100101111111100111110000000112212212121222121111221222222112111122221221122112121122211211112121112111111111111111111111111", "positions_angstrom": [[3.497, 2.172, 6.506], [4.709, 10.22, 8.833], [0.591, 2.062, 8.868], [7.271, 2.436, 9.587], [2.102, 1.363, 6.516], [1.678, 7.81, 5.408], [0.52, 2.417, 10.457], [4.183, 5.896, 10.732], [9.574, 1.588, 8.524], [8.615, 0.345, 10.682], [7.293, 4.024, 9.882], [9.267, 7.11, 12.286], [6.393, 4.441, 11.135], [1.025, 2.388, 5.85], [9.637, 4.157, 6.599], [4.038, 8.484, 6.06], [7.383, 0.137, 8.475], [5.687, 0.768, 6.666], [9.697, 10.208, 14.538], [5.396, 4.562, 17.371], [9.581, 6.525, 10.81], [10.448, 8.305, 9.141], [4.407, 1.037, 9.731], [8.888, 4.141, 10.282], [1.365, 6.654, 7.788], [8.922, 6.267, 8.219], [7.995, 8.312, 9.9], [2.335, 7.75, 10.06], [2.509, 8.99, 6.166], [6.867, 9.379, 12.072], [2.26, 10.498, 5.641], [3.0, 1.273, 10.442], [4.19, 7.248, 8.437], [8.236, 1.189, 9.343], [9.948, 6.637, 5.873], [6.011, 10.142, 7.807], [7.526, 5.428, 6.179], [3.911, 7.327, 10.043], [5.747, 3.474, 6.581], [5.357, 5.822, 13.08], [4.978, 2.168, 7.12], [9.34, 8.732, 12.131], [7.839, 6.606, 12.787], [4.911, 2.234, 8.763], [9.001, 5.64, 6.728], [6.461, 7.384, 14.915], [5.216, 6.1, 6.541], [1.629, 1.094, 8.064], [9.993, 3.427, 11.268], [0.963, 3.523, 8.228], [6.733, 6.135, 13.892], [9.21, 7.305, 9.438], [5.32, 9.689, 11.742], [4.975, 4.917, 11.779], [8.209, 9.364, 11.154], [4.719, 8.467, 10.88], [7.292, 4.795, 14.611], [2.2, 2.76, 14.096], [6.573, 4.87, 8.634], [2.074, 9.091, 7.719], [4.522, 9.958, 13.122], [5.34, 0.687, 11.051], [4.142, 3.596, 12.183], [4.521, 5.056, 18.612], [0.578, 5.212, 13.476], [6.244, 4.941, 7.026], [4.938, 7.596, 7.068], [1.471, 7.997, 8.714], [6.199, 8.6, 7.341], [1.042, 6.544, 6.19], [1.518, 5.007, 5.906], [0.704, 3.779, 6.625], [9.365, 4.887, 20.282], [3.865, 6.144, 20.973], [5.839, 7.204, 22.769], [9.339, 4.681, 22.579], [6.451, 2.206, 19.578], [7.588, 6.089, 23.061], [7.584, 9.968, 24.515], [7.161, 8.591, 19.675], [5.838, 4.68, 22.577], [1.414, 5.02, 16.715], [2.338, 7.203, 22.77], [5.499, 0.548, 18.798], [4.088, 6.09, 23.061], [0.587, 0.841, 23.047], [7.591, 7.529, 24.581], [5.348, 8.406, 17.212], [9.337, 1.96, 22.761], [3.248, 8.743, 15.6], [4.754, 0.71, 15.857], [7.876, 9.477, 16.55], [8.006, 6.18, 20.89], [4.086, 9.969, 24.519], [4.088, 7.528, 24.584], [1.006, 0.526, 15.848], [5.835, 9.932, 22.565], [4.086, 4.715, 24.53], [9.338, 7.206, 22.759], [4.086, 2.273, 24.576], [9.338, 9.935, 22.563], [5.839, 8.678, 24.151], [5.644, 9.7, 20.342], [0.272, 8.57, 16.506], [2.338, 9.93, 22.565], [0.254, 6.643, 17.321], [9.541, 1.596, 19.861], [2.061, 5.54, 13.991], [1.995, 5.05, 19.447], [0.587, 6.089, 23.06], [9.338, 8.677, 24.146], [0.589, 4.715, 24.532], [0.587, 2.272, 24.578], [7.479, 0.821, 20.745], [2.338, 8.678, 24.152], [2.337, 1.956, 22.759], [2.598, 2.772, 16.807], [9.709, 10.63, 16.796], [9.338, 3.422, 24.159], [5.838, 3.422, 24.157], [4.569, 4.688, 15.978], [2.723, 4.265, 15.397], [7.586, 4.715, 24.533], [2.071, 7.302, 18.214], [2.336, 4.679, 22.576], [0.349, 6.268, 20.923], [1.532, 0.371, 13.127], [4.086, 0.84, 23.045], [0.583, 7.528, 24.581], [5.837, 1.956, 22.763], [1.226, 3.498, 18.343], [3.698, 4.262, 20.239], [7.587, 2.273, 24.579], [2.172, 6.962, 20.249], [0.18, 3.262, 20.231], [1.066, 8.706, 20.344], [9.399, 10.241, 18.858], [0.586, 9.968, 24.518], [4.006, 1.541, 17.498], [7.588, 0.843, 23.046], [9.441, 7.338, 18.689], [2.833, 10.455, 17.973], [3.417, 8.61, 17.606], [2.338, 3.422, 24.155], [0.446, 0.745, 20.979], [3.909, 8.709, 19.76], [-0.021, 1.848, 18.077], [10.289, 4.242, 14.54], [1.127, 9.232, 14.597], [9.322, 2.528, 12.42], [7.477, 7.649, 17.423], [0.472, 4.508, 12.013], [-0.072, 1.781, 14.113], [9.027, 1.981, 15.905], [5.446, 9.363, 15.148], [6.837, 5.321, 17.336], [9.295, 8.456, 20.497], [4.197, 0.584, 21.002], [8.174, 3.21, 19.604], [8.614, 4.247, 16.154], [5.681, 2.936, 17.679], [5.236, 3.138, 20.598], [-0.075, 6.728, 13.351], [9.945, 4.83, 18.238], [3.224, 1.653, 12.585], [2.316, 10.574, 20.226], [2.852, 2.476, 19.299], [9.103, 6.382, 16.192]]}, "run_times": ["melt and quench of 2 cells with the learned potential PET-MAD, 64 runs (168 atoms): 2,114 to 5,692 s each on 4 vCPUs (AMD EPYC, Intel Xeon).", "r²SCAN relaxation, 128 runs (168 atoms): 595 to 18,327 s each on 16 vCPUs (AMD EPYC, Intel Xeon).", "HSE06 single point, 4 runs (168 atoms): 548 to 1,435 s each on 16 vCPUs (AMD EPYC, Intel Xeon)."]}